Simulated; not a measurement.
{"formula": "Ca2PaNpO8", "space_group": "P2/m", "property": "electric field gradients and quadrupole couplings", "method": {"name": "r²SCAN", "program": "dft", "known_error": "In our tests on 74 crystals, 83 quadrupole couplings of various elements lay typically 10% from the measured ones, and within 25% four times in five, though small ones can be far off."}, "notes": ["The gradients are for atoms at rest. Vzz is the tensor's principal value of largest size. A coupling is the size of eQVzz/h, for the isotope's tabulated quadrupole moment Q (Stone, IAEA, INDC(NDS)-0833, 2021). A site's number counts its element's sites in the structure's order. The gradients are calculated with harder PAW data than usual, which can change the gradients at elements other than Np by about a tenth.", "Spin–orbit coupling is left out, which can move the gradients at and beside Pa and Np. In our tests it moved some heavy elements' by next to nothing, and Bi's in Bi₂Se₃ by over half.", "The remaining notes are on the crystal's structure and ground state.", "Few compounds of Pa have been made, so a missing competing phase is likelier than usual.", "Where empty 5f levels set the gap, that in r²SCAN can be far narrower than a hybrid functional's, and we haven't tested it against measurement.", "With spin–orbit coupling a gap in r²SCAN is usually too narrow, so it needn't be nearer the real one than the gap without."], "caution": "Some of these results are doubtful; see the notes after them.", "values": {"sites": {"Ca": {"Vzz_1e21_V_per_m2": 1.71, "asymmetry": 0.71, "isotope": "43Ca", "quadrupole_coupling_size_MHz": 1.69, "highest_NQR_line_MHz": 0.343}, "Pa": {"Vzz_1e21_V_per_m2": 38.9, "asymmetry": 0.57}, "Np": {"Vzz_1e21_V_per_m2": -66.3, "asymmetry": 0.42, "Vzz_axis": "along b"}, "O1": {"Vzz_1e21_V_per_m2": 1.93, "asymmetry": 0.51, "isotope": "17O", "quadrupole_coupling_size_MHz": 1.19, "highest_NQR_line_MHz": 0.342}, "O2": {"Vzz_1e21_V_per_m2": 5.0, "asymmetry": 0.92, "isotope": "17O", "quadrupole_coupling_size_MHz": 3.09, "highest_NQR_line_MHz": 0.829}, "O3": {"Vzz_1e21_V_per_m2": 3.98, "asymmetry": 0.68, "isotope": "17O", "quadrupole_coupling_size_MHz": 2.46, "highest_NQR_line_MHz": 0.687}}}, "structure": {"cell": {"a": 3.841, "b": 7.4, "c": 5.445, "beta": 95.89}, "sites": [["Ca", "2i", 0, 0.2506, 0], ["Pa", "1g", 0.5, 0, 0.5], ["Np", "1h", 0.5, 0.5, 0.5], ["O", "2m", 0.0343, 0, 0.266], ["O", "2n", 0.069, 0.5, 0.2801], ["O", "4o", 0.4509, 0.2685, 0.7222]], "relaxed_in": "r²SCAN", "starting_structure": "a calculated one from the Alexandria database"}, "ground_state": {"method": "r²SCAN", "program": "dft", "energy_above_hull_meV_per_atom": 64, "magnetic_order": "none"}, "notes_on_the_results": {"notes": ["Where the asymmetry is near 1, Vzz's sign and axis say little."]}, "run_times": {"this_property": ["r²SCAN single point with electric field gradients (12 atoms, 264 k-points, 800 eV cutoff): 2.5 min on 4 vCPUs (Intel Xeon)."]}}